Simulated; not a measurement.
{"formula": "CaRhZn4", "space_group": "F-43m", "property": "relaxed structure and formation energy", "method": {"name": "r²SCAN", "program": "dft", "known_error": "On alloys and other crystals with few anions or none in our tests, it missed measured formation enthalpies by 0.05 eV per atom and volumes by 1.5% on average. Its competing phases and elements may have used any of our builds. Put on one zero, their energies agreed within 0.13 meV per atom in nine of ten, but about one magnetic run in fifty ended in another state."}, "notes": ["A learned potential took the relaxation's first steps, and DFT finished it. No distortion of lower symmetry was looked for, except any that an order of spins or orbitals brings, so the crystal may be unstable against one.", "The hull is built from a list of measured and predicted phases of these elements, in the same method. Most of those were relaxed by a learned potential and then loosely by DFT, which in a few left the potential's cell as it was.", "In our tests the cohesive energies of 22 transition metals missed by 0.4 eV per atom on average, and a compound carries its elements' errors in proportion.", "The states at the Fermi level are averaged over about 0.1 eV.", "The formation energy is relative to fcc Ca, fcc Rh and hcp Zn.", "Our list of phases has no other structure of this formula, so none was compared."], "structure": {"cell": {"a": 7.199}, "sites": [["Ca", "4a", 0, 0, 0], ["Rh", "4c", 0.25, 0.25, 0.25], ["Zn", "16e", 0.6236, 0.6236, 0.6236]], "relaxed_in": "r²SCAN", "before_relaxation": {"source": "a calculated one from the Alexandria database", "space_group": "F-43m", "cell": {"a": 7.291}, "sites": [["Ca", "4a", 0, 0, 0], ["Rh", "4c", 0.25, 0.25, 0.25], ["Zn", "16e", 0.6238, 0.6238, 0.6238]]}}, "values": {"formation_energy_eV_per_atom": -0.32, "energy_above_hull_meV_per_atom": 80, "cohesive_energy_eV_per_atom": 2.56, "band_gap_eV": 0.0, "states_at_fermi_level_per_eV_per_atom": 0.61, "unenhanced_sommerfeld_coefficient_mJ_per_K2_per_mol_of_atoms": 1.45, "density_g_per_cm3": 7.2, "volume_Å3_per_atom": 15.54, "magnetic_order": "none", "dimensions_of_bonding": 3, "is_polar": false, "nearest_neighbours_Å": {"Zn–Zn": 2.52, "Rh–Zn": 2.98, "Ca–Zn": 2.99}, "neighbours": {"Ca": "12 Zn at 2.99 Å and 4 Rh at 3.12 Å", "Rh": "12 Zn at 2.98 Å and 4 Ca at 3.12 Å", "Zn": "6 Zn (3 at 2.52 and 3 at 2.57 Å), 3 Rh at 2.98 Å and 3 Ca at 2.99 Å [icosahedron]"}, "lowest_mixture_of_other_formulas": [{"formula": "CaZn5", "space_group": "P6/mmm", "share_of_atoms": 0.5, "formation_energy_eV_per_atom": -0.263, "structure_is_from": "the Materials Project"}, {"formula": "CaRh2Zn3", "space_group": "P6/mmm", "share_of_atoms": 0.5, "formation_energy_eV_per_atom": -0.538, "structure_is_by_analogy": true}], "energy_above_that_mixture_meV_per_atom": 80}, "notes_on_the_results": {"notes": ["No lower state came from starting with parallel or opposed spins."]}, "run_times": {"relaxation_and_ground_state": ["The learned potential PET-MAD, first guess at the structure, which DFT may not use (6 atoms): 11 s on 4 vCPUs (Intel Xeon).", "r²SCAN single point, 10 runs: from 5 s (6 atoms, 7×7×7 k-mesh, light settings) to 48 s (12 atoms, 216 k-points, spin-polarised, light settings) on 4 vCPUs (Intel Xeon), summing to 2.6 min.", "r²SCAN relaxation (6 atoms, 432 k-points, 4 steps): 14 s on 4 vCPUs (Intel Xeon).", "r²SCAN single point with band energies (6 atoms, 8×8×8 k-mesh, bands at 96 k-points): 15 s on 4 vCPUs (Intel Xeon).", "Together these used 13 vCPU-minutes."]}}